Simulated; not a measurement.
{"formula": "Sc2Si", "space_group": "Pnma", "property": "magnetic moments under pressure", "method": {"name": "r²SCAN, from cells of slightly less and more volume with the shape and atoms relaxed, at 0 K", "program": "dft", "known_error": "In our tests of r²SCAN on three strongly magnetic metals, the net moment's fall with pressure was within 12% of the measured one in two of them, but three times too small in YFe₂, and in 29 crystals whose d ln m/d ln V was 1 or more, another meta-GGA found no magnetic order in half, and typically differed by a factor of two in the rest."}, "notes": ["The remaining notes are on the crystal's structure and ground state.", "r²SCAN can give a metal moments that are too large, or that the real one lacks, and can choose the wrong order."], "values": {"log_moment_slope_with_log_volume": 0.37, "hydrostatic_bulk_modulus_GPa": 84.0}, "structure": {"cell": {"a": 7.121, "b": 4.092, "c": 8.423}, "sites": [["Sc", "4c", 0.0352, 0.25, 0.1685], ["Sc", "4c", 0.1395, 0.25, 0.5631], ["Si", "4c", 0.2481, 0.25, 0.8715]], "relaxed_in": "r²SCAN", "starting_structure": "a calculated one from the Open Quantum Materials Database"}, "ground_state": {"method": "r²SCAN", "program": "dft", "energy_above_hull_meV_per_atom": 58, "magnetic_order": "ferromagnetic"}, "notes_on_the_results": {"notes": ["With 2% less and more volume (steps of 0.02 in ln V), and the shape and atoms relaxed, in the same magnetic order, the pressure changes by +1.74 and −1.62 GPa, which is a bulk modulus of 84.0 GPa. Each 1% of volume changes a by 0.38%, b by 0.37% and c by 0.26%.", "The integral of the spin density's size, which is 0.65 μB per atom, changes by −0.73% when squeezed and by +0.75% when stretched, so d ln m/d ln V is 0.37. The net moment changes by −0.010 and +0.010 μB per formula unit."]}, "run_times": {"this_property": ["r²SCAN relaxation in a fixed cell, 6 runs (12 atoms, 360 k-points, spin-polarised): from 26 s (2 steps) to 59 s (4 steps) on 16 vCPUs (AMD EPYC), summing to 3.8 min."]}}